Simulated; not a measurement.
{"formula": "Zn2Sn2As3P", "space_group": "C2", "property": "electronic permittivity and Born charges", "method": {"name": "HSE06 perturbation theory, with the ions held, on the structure from r²SCAN+rVV10", "program": "dft", "known_error": "In our tests of HSE06 on 19 crystals without moments, the electronic permittivity was typically 2% from the measured one, and at worst 35% too low."}, "notes": ["The structure's stability wasn't tested in HSE06.", "The values leave out spin–orbit coupling."], "caution": "Some of these results are doubtful; see the notes after them.", "values": {"electronic_permittivity": null, "refractive_index": null, "principal_refractive_indices": null, "birefringence": null, "reflectance_below_the_gap": null, "electronic_polarisability_Å3_per_formula_unit": null, "electronic_permittivity_tensor": null, "born_charges_e": null}, "structure": {"cell": {"a": 12.963, "b": 5.793, "c": 5.776, "beta": 116.41}, "sites": [["Zn", "4c", 0.1207, 0, 0.8608], ["Sn", "4c", 0.1243, 0.4877, 0.3778], ["As", "2a", 0, 0.7659, 0], ["As", "4c", 0.25, 0.7416, 0.7769], ["P", "2b", 0, 0.2249, 0.5]], "relaxed_in": "r²SCAN+rVV10", "starting_structure": "a calculated one from the Open Quantum Materials Database"}, "ground_state": {"method": "r²SCAN+rVV10", "program": "dft", "energy_above_hull_meV_per_atom": 2, "magnetic_order": "none"}, "notes_on_the_results": {"notes": ["The numbers that follow are only as calculated, and are too unsure to count as results. The response to a field didn't converge with the k-points of our usual mesh, and no finer one was run.", "Electronic permittivity ε∞, with the ions held: 10.47 along b, and from 10.47 to 10.61 in the plane of a and c, with a mean of 10.52. Well below the gap and above the vibrations, the mean gives a refractive index of 3.243, and the birefringence is 0.022.", "Born charges in e, as means over directions: Zn +1.84, Sn +2.36, As1 −1.97 (principal values −2.31, −1.88 and −1.74), As2 −2.00 (principal values −2.31, −1.91 and −1.80), P −2.43.", "Where the gap without exact exchange is narrow or closed, as it is here, HSE06's electronic permittivity can be far off.", "The remaining notes are on the crystal's structure and ground state.", "At its size, the gap in r²SCAN+rVV10 is typically 20 to 40% too narrow, by our tests, and can be under half the real one."]}, "run_times": {"this_property": ["HSE06 single point (8 atoms, 50 k-points): 70 s on 16 vCPUs (AMD EPYC).", "HSE06 DFPT permittivity and Born charges with their ground state (8 atoms, 50 k-points): 27 min on 16 vCPUs (Intel Xeon).", "Together these used 7.6 vCPU-hours."]}}